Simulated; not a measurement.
{"fragment": "Al(N(CH3)2)2F", "formula": "AlC4H12N2F", "face": "CoAl(110)", "about": "Part of a network of reactions for the thermal atomic layer deposition of CoAl on itself. The slab was cut from the crystal at rev-vdW-DF2's lattice (a = 2.839 Å), and is 6.2 Å thick, with its lowest 50% of atoms held and Al and Co outermost. It's the face that NiAl and RhAl have lowest in rev-vdW-DF2, and its surface energy is 5% above that of CoAl's own lowest, (210), at the middle of the film's range of chemical potentials. In rev-vdW-DF2's tests of this slab with Cl, CO and an adatom, a finer k-mesh than the energies' moved an energy of adsorption by up to 0.02 eV (0.8%), a wider cell (where the site was the same) by 0.006 eV (0.3%), and more held layers by 0.04 eV (1.9%), where the percentages are of those energies' mean size. The clean slab has no moment in rev-vdW-DF2, but r²SCAN+rVV10 has a magnetic state that is 41 meV an atom lower, which isn't used.", "method": "Plane-wave PAW DFT. rev-vdW-DF2 made the structures and vibrations, from starts that learned potentials proposed, and r²SCAN+rVV10, optB88-vdW and RPBE are single points on those structures. optB88-vdW is close kin to rev-vdW-DF2, so their agreement shows little, and RPBE has no dispersion, so it binds large fragments too weakly. A star marks what is adsorbed. Each fragment is alone in its cell on a clean face, where a film that grows is crowded and rough. Energies are electronic, with no zero-point energy unless they say so. The slab is Al32Co32, with its lowest 32 atoms held, in a cell of 0.91 nm² by 25 Å, with a dipole correction. Its k-mesh is 2×2 shifted for structures and 3×3 shifted for energies, which are extrapolated from a Gaussian smearing of 0.2 eV. Each energy had a search for lower electronic states. rev-vdW-DF2's also tested for a magnet, and the other methods have spin only where it found one. Free molecules and solids were relaxed in rev-vdW-DF2 too, in cells and meshes of their own, and each method has one cutoff for them and the slab. Atoms count as bonded within 1.22 times the sum of their covalent radii plus 0.1 Å, and hollows of different stacking aren't told apart. Wavenumbers are with the slab held still, so by the reduced mass the stretch of a bond to one of its atoms is too low, by up to about half where that atom is much the lighter.", "search": "The learned potential PET-MAD relaxed 112 starts, which were made by docking it at random sites. It then tried 96 changes to the lowest. Another learned potential relaxed 144 more starts. DFT relaxed 5 of the proposed structures.", "known_errors": ["Against 9 binding energies of H, O and small molecules on Ru, Rh and Ir, derived from measurements, the mean absolute error was 0.33 eV (29% of the mean size) in rev-vdW-DF2, 0.49 (43%) in r²SCAN+rVV10, 0.33 (29%) in optB88-vdW and 0.29 (25%) in RPBE. In rev-vdW-DF2, all of them were too strong. RPBE's error is mostly that of NH₃ and two alkanes, which it binds too weakly or not at all. In rev-vdW-DF2, 7 differences between them of over 0.2 eV (0.61 on average) were 25% off, and 100% had the right sign. So rev-vdW-DF2 missed our pass mark (0.2 eV and 25%, with differences under 50% off and 85% right in sign). Trends between faces are barely tested. No measured case had a halogen, a precursor or a large ligand, or was on Mo or a compound.", "In all 26 whole reactions that were checked against tabulated enthalpies (of metal halides, carbonyls and RuO₄), all four methods put the way from the gaseous precursor to the film too far uphill, by a mean 1.6 to 1.9 eV a molecule (47% to 57% of the mean size). Their spread doesn't show this error, and how it's shared among the steps is unknown.", "A random 75 early fragments were searched again, about three times as hard and from another seed. In rev-vdW-DF2 that found a state over 0.1 eV lower (3% of a mean formation energy) in 6 of them, by at most 0.8 eV. The larger ones among them had had about 50 to 65 starts on PET-MAD, where later ones have 112."], "first_starts_that_became_something_else_on_PET-MAD": {"Al(N(CH3)2)F* + N(CH3)2*": 1}, "adsorption_energy_eV": {"reaction": "Al(N(CH3)2)2F(g) → Al(N(CH3)2)2F*", "rev-vdW-DF2": -2.59, "r²SCAN+rVV10": -2.7, "optB88-vdW": -2.71, "RPBE": -1.06, "range": "1.65 eV, 73% of their mean size (0.12 eV without RPBE)", "signs": "agree"}, "formation_energy_eV": {"reaction": "Al(solid) + 4 CH4(g) + 2 NH3(g) + HF(g) → Al(N(CH3)2)2F* + 5.5 H2(g)", "rev-vdW-DF2": -0.62, "r²SCAN+rVV10": -0.26, "optB88-vdW": -1.08, "RPBE": 1.92, "range": "3.00 eV, 309% of their mean size (0.82 eV without RPBE)", "signs": "differ, but only by RPBE's"}, "desorption": {"about": "Whole, by detailed balance with an ideal gas, assuming that every collision sticks with no barrier, on 15 sites a nm². It may react sooner. The adsorbate's atoms vibrate harmonically on a rigid slab, with imaginary modes and those under 50 cm⁻¹ raised to that, which understates the entropy of what is loosely bound.", "°C": [200, 300, 400], "rev-vdW-DF2_zero_point_change_on_adsorbing_eV": 0.04, "free_energy_of_adsorption_at_10_Pa_eV": {"rev-vdW-DF2": [-1.03, -0.72, -0.41], "r²SCAN+rVV10": [-1.14, -0.83, -0.52], "optB88-vdW": [-1.16, -0.84, -0.53], "RPBE": [0.49, 0.81, 1.12]}, "log10_rate_constant_per_s": {"rev-vdW-DF2": [-7.1, -2.5, 0.7], "r²SCAN+rVV10": [-8.3, -3.5, -0.1], "optB88-vdW": [-8.5, -3.6, -0.2], "RPBE": [9.1, 10.9, 12.1], "range": [17.6, 14.5, 12.3], "range_without_RPBE": [1.4, 1.1, 0.9]}}, "in_rev-vdW-DF2": {"bonded": "Al to 2 Al and 1 Co; N to 1 Al (×2)", "bonds_to_the_slab_Å": {"Al1–Co(s)": [2.38], "Al1–Al(s)": [2.87, 2.87], "N6–Al(s)": [2.06], "N15–Al(s)": [2.06]}, "own_bonds_Å": {"Al1–N6": 1.97, "C2–N6": 1.48, "N6–C7": 1.48, "Al1–N15": 1.97, "C11–N15": 1.48, "N15–C16": 1.48, "Al1–F20": 1.69}, "bader_charge_e": -0.32, "bader_charges_e": {"Al1": 2.31, "C2": 0.29, "N6": -1.47, "C7": 0.3, "C11": 0.29, "N15": -1.47, "C16": 0.3, "F20": -0.89}, "work_function_eV": {"clean": 5.0, "with_it": 4.45}, "d_band_centre_of_the_bonded_atoms_when_clean_eV": -0.72, "largest_move_of_a_slab_atom_Å": 0.37, "wavenumbers_cm-1": "60 73 83 108 148 150 174 187 192 195 209 227 241 246 269 278 336 354 361 426 462 487 518 736 876 882 1018 1021 1075 1077 1087 1091 1134 1138 1201 1203 1380 1384 1408 1411 1413 1418 1427 1430 1433 1445 1450 1455 2885 2889 2900 2902 2939 2943 2967 2967 2979 2985 2987 2994", "poses_and_their_eV_above_it_on_the_structures_mesh": [["Al to 2 Al and 1 Co; N to 1 Al (×2)", 0.0], ["Al to 2 Al and 1 Co; N to 1 Al (×2)", 0.16], ["Al to 2 Al and 2 Co; N to 1 Al; N to 1 Co", 0.33], ["Al to 2 Al and 2 Co; N to 1 Co; F to 1 Al", 0.35], ["Al to 1 Al and 2 Co; N to 1 Co (×2)", 0.42]], "structure_Å": "Al1 0.00 0.00 2.13; C2 -2.11 1.66 3.11; H3 -2.73 0.87 2.66; H4 -2.66 2.61 3.04; H5 -1.95 1.40 4.17; N6 -0.81 1.78 2.40; C7 -0.03 2.84 3.06; H8 0.18 2.59 4.11; H9 0.93 3.00 2.54; H10 -0.58 3.80 3.03; C11 2.21 -1.51 3.08; H12 3.28 -1.77 3.00; H13 1.93 -1.46 4.15; H14 1.63 -2.33 2.62; N15 1.94 -0.22 2.40; C16 2.73 0.82 3.09; H17 2.61 1.79 2.59; H18 3.80 0.56 3.07; H19 2.42 0.92 4.15; F20 -0.71 -0.97 3.32; Al(s) -1.01 2.03 0.37; Al(s) 2.25 -0.29 0.37; Co(s) -0.21 -0.29 -0.22"}, "run_times": ["a search for a fragment's poses with the learned potential PET-MAD (84 atoms): 438 s on 16 vCPUs (AMD EPYC).", "relaxations with a learned potential, and not DFT (84 atoms): 13 s on one shared H100.", "rev-vdW-DF2 relaxation of a slab, 6 runs (64 to 84 atoms): 17 to 370 s each on 16 vCPUs (AMD EPYC, Intel Xeon).", "rev-vdW-DF2 single point on a slab, with a search for lower electronic states, 3 runs (64 to 84 atoms): 11 to 730 s each on 16 vCPUs (AMD EPYC, Intel Xeon).", "r²SCAN+rVV10 single point on a slab, with a search for lower electronic states, 2 runs (64 to 84 atoms): 66 to 216 s each on 16 vCPUs (AMD EPYC, Intel Xeon).", "optB88-vdW single point on a slab, with a search for lower electronic states, 2 runs (64 to 84 atoms): 23 to 107 s each on 16 vCPUs (AMD EPYC, Intel Xeon).", "RPBE single point on a slab, with a search for lower electronic states, 2 runs (64 to 84 atoms): 18 to 27 s each on 16 vCPUs (AMD EPYC).", "rev-vdW-DF2 force constants of an adsorbate by finite differences in the DFT code, 4 runs (84 atoms): 287 to 1,091 s each on 16 vCPUs (AMD EPYC, Intel Xeon)."]}